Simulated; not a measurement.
{"formula": "Ta2PdS6", "space_group": "C2/m", "property": "point defect", "of": {"defect": "W on Ta's site"}, "method": {"name": "r²SCAN+rVV10 supercell at one k-point, searched from several starting structures in PBEsol, corrected for its size, and set against HSE06's band edges", "program": "VASP 6.6.1, with our DFT code for the band edges and the permittivity, and pydefect 0.10.1 for the correction", "known_error": "Twenty donors' levels were 0.15 eV from measured ones on average, but the seven deeper than 0.1 eV were 0.4 off and the worst 1.4; formation energies were 0.5 eV off for Schottky and Frenkel pairs, nearly all in halides, and a like calculation of neutral oxygen vacancies was 0.8 eV off; those tests had no host whose gap r²SCAN closes."}, "notes": ["Charges from +1 to −1 were calculated, in a supercell of 54 atoms whose images lie 9.8 Å apart. There, at one mean-value k-point, away from Γ, VASP relaxed eleven defect structures with PBEsol, and then, with r²SCAN+rVV10, the best at each charge that the defect held. A relaxation stops, often at its first step in the second functional, once it is predicted to gain under 4 meV more in the first or 8 meV in the second, and that gain is counted. One that runs out of steps may have up to 50 meV left. The size correction (after Kumagai and Oba) uses a static permittivity of 6 to 62 by axis, from our DFT code's perturbation theory with r²SCAN. That functional gives this crystal next to no gap, so the permittivity is a rough one, from a coarse k-mesh that avoids the points of high symmetry, and with the response to a field in HSE06.", "The values leave out spin–orbit coupling."], "caution": "Some of these results are doubtful; see the notes after them.", "structure": {"cell": {"a": 11.893, "b": 3.278, "c": 9.992, "beta": 115.71}, "sites": [["Pd", "2a", 0, 0, 0], ["Ta", "4i", 0.3151, 0, 0.7059], ["S", "4i", 0.0128, 0, 0.241], ["S", "4i", 0.2172, 0, 0.1277], ["S", "4i", 0.3397, 0, 0.4592]], "relaxed_in": "r²SCAN+rVV10", "starting_structure": "a measured one from the Crystallography Open Database"}, "values": {"host_band_gap_eV": 0.3, "stable_charges": [1, 0], "transition_levels": [{"charges": "+1/0", "above_valence_band_eV": 0.26, "below_conduction_band_eV": 0.05}], "formation_energy_with_fermi_level_at_valence_band_top_eV": {"+1": 0.77, "0": 1.02, "-1": 1.68}, "formation_energy_with_fermi_level_in_mid_gap_eV": 0.92, "growth_for_these_energies": {"favours_the_defect": "most", "chemical_potentials_from_elements_at_0_K_eV": {"W": -2.75, "Ta": -3.91}, "in_equilibrium_with": ["solid PdS₂ from the Materials Project", "solid WS₂ from the Materials Project"]}, "unpaired_electrons": {"+1": 0, "0": 1}}, "ground_state": {"method": "r²SCAN+rVV10", "program": "our DFT code", "energy_above_hull_meV_per_atom": 0, "magnetic_order": "none"}, "notes_on_the_results": {"notes": ["Aligned by the mean electrostatic potential, HSE06's valence-band top lies 0.30 eV below r²SCAN+rVV10's, and its conduction-band bottom 0.09 eV above r²SCAN+rVV10's, whose bands overlap by 0.08 eV with the supercell's settings. Since its bands meet or nearly do, r²SCAN+rVV10's edges needn't be the same states as HSE06's, so whatever rests on them is rough. Unless it is said below, a deep level stays put while those edges move, so its depth changes by that edge's shift.", "No negative state was found to be stable in the gap (though the crossing (0/−1) lies only 0.35 eV inside the conduction band).", "At a charge of +1, it has 7 S at 2.43 to 2.56 Å, where Ta had 7 S at 2.48 to 2.60 Å. At a charge of 0, with one unpaired electron and 50% of the atoms' spin on one W, it has 7 S at 2.43 to 2.54 Å, where Ta had 7 S at 2.48 to 2.60 Å.", "Where W has a partly filled d or f shell, its levels are less sure, since r²SCAN misplaces such a shell. This method has missed carriers that trap themselves on low-spin Co in its oxides, so it may miss one on Pd here, and a level near a band edge may in truth be deeper. At a charge of −1 the extra electrons spread widely from each of the search's usual starting structures that settled in PBEsol, whose conduction band lies too low. A DX centre isn't ruled out.", "At a charge of −1, where it isn't stable, the last carriers may be the band's own, which only so small a cell holds near the defect. The level (+1/0) lies inside r²SCAN's own valence band, and would leave the gap if it moved with that edge to HSE06's. Only the nearest neighbours are listed, so longer bonds may be left out.", "The remaining notes are on the crystal's structure and ground state.", "The ground state's bands, in r²SCAN+rVV10, touch or overlap only slightly, and that functional can close a real gap."]}, "run_times": {"this_property": ["Our DFT code, r²SCAN single point (9 atoms, 54 k-points): 6 s on 4 vCPUs (AMD EPYC).", "Our DFT code, r²SCAN single point (9 atoms, 525 k-points): 9 s on 16 vCPUs (AMD EPYC).", "Our DFT code, r²SCAN single point with band energies, 3 runs (9 atoms, 288 k-points): from 7 s (bands at 63 k-points) to 29 s (bands at 1,215 k-points) on 16 vCPUs, summing to 50 s.", "Our DFT code, r²SCAN single point with band energies (9 atoms, 288 k-points, bands at 25 k-points): 15 s on 4 vCPUs (AMD EPYC).", "Our DFT code, HSE06 single point with band energies, 3 runs (9 atoms, 108 k-points): from 2.1 min (bands at 6 k-points) to 2.4 min (bands at 11 k-points) on 16 vCPUs (AMD EPYC), summing to 6.8 min.", "Our DFT code, HSE06 single point (9 atoms, 108 k-points): 93 s on 16 vCPUs (AMD EPYC).", "Our DFT code, r²SCAN single point with band energies (9 atoms, 108 k-points, bands at 4 k-points): 9 s on 4 vCPUs (AMD EPYC).", "Our DFT code, r²SCAN DFPT permittivity and Born charges with their ground state, stopped by an error (9 atoms, 54 k-points): 68 s on 16 vCPUs (AMD EPYC).", "Our DFT code, HSE06 DFPT permittivity and Born charges with their ground state (9 atoms, 54 k-points): 29 min on 16 vCPUs (AMD EPYC).", "Our DFT code, r²SCAN DFPT Γ-point phonons with their ground state (9 atoms, 54 k-points): 3.5 min on 16 vCPUs (AMD EPYC).", "pydefect, finite-size charge corrections, 12 runs: 2 to 3 s each on 4 vCPUs (AMD EPYC), summing to 34 s.", "Its runs, timed or not, include those on the perfect crystal, and any on an element, but not those behind its hull of competing phases."]}}